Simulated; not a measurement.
{"formula": "Sr4GeSe5", "space_group": "I4", "property": "infrared spectrum", "method": {"name": "r²SCAN+rVV10, from the harmonic vibrations at Γ and the Born charges, with the response to a field in r²SCAN", "program": "dft", "known_error": "In our tests of r²SCAN on 200 measured infrared and Raman lines of 41 crystals, half of the frequencies were within 1.6% and nine in ten within 7%, soft ones worst, but no intensity was compared with a measurement."}, "notes": ["By symmetry, the optical modes are 6B, seen in Raman spectra alone; and 7A + 7E, seen in both Raman and infrared spectra.", "Only a few kinds of bond are examined in naming a mode's motion, so it may also stretch others.", "The lines are at their harmonic, transverse frequencies. Stability away from Γ wasn't calculated. Intensities are areas, averaged over directions and for a mole of the formula as it's written. A relative one has the largest as 100, and is null where symmetry forbids the line. Brackets give the direction of the field that is absorbed. Only the main shares of the kinetic energy are given.", "The remaining notes are on the crystal's structure and ground state.", "The gap in r²SCAN+rVV10 is typically 20 to 30% too narrow, by our tests."], "caution": "Some of these results are doubtful; see the notes after them.", "values": {"infrared_active_lines": 14, "strongest_line_cm-1": 18, "its_intensity_km_per_mol": 731, "total_intensity_km_per_mol": 2410, "highest_polar_longitudinal_frequency_cm-1": 220, "lines": [{"frequency_cm-1": 18, "symmetry": "E (⊥ c)", "relative_intensity": 100, "raman_active": true, "kinetic_energy": "Ge 63%, Se 32%", "motion": "stretches Ge–Se antisymmetrically"}, {"frequency_cm-1": 73, "symmetry": "A (∥ c)", "relative_intensity": 3, "raman_active": true, "kinetic_energy": "Se 55%, Ge 30%", "motion": "bends GeSe₅ groups"}, {"frequency_cm-1": 79, "symmetry": "B", "relative_intensity": null, "raman_active": true, "kinetic_energy": "Sr 55%, Se 45%"}, {"frequency_cm-1": 79, "symmetry": "E (⊥ c)", "relative_intensity": 2, "raman_active": true, "kinetic_energy": "Sr 53%, Se 47%"}, {"frequency_cm-1": 98, "symmetry": "A (∥ c)", "relative_intensity": 0, "raman_active": true, "kinetic_energy": "Sr 64%, Se 35%"}, {"frequency_cm-1": 100, "symmetry": "B", "relative_intensity": null, "raman_active": true, "kinetic_energy": "Se 53%, Sr 47%"}, {"frequency_cm-1": 105, "symmetry": "E (⊥ c)", "relative_intensity": 24, "raman_active": true, "kinetic_energy": "Se 53%, Sr 33%"}, {"frequency_cm-1": 105, "symmetry": "B", "relative_intensity": null, "raman_active": true, "kinetic_energy": "Se 62%, Sr 38%"}, {"frequency_cm-1": 109, "symmetry": "A (∥ c)", "relative_intensity": 1, "raman_active": true, "kinetic_energy": "Se 67%, Sr 32%"}, {"frequency_cm-1": 116, "symmetry": "E (⊥ c)", "relative_intensity": 8, "raman_active": true, "kinetic_energy": "Sr 51%, Se 39%"}, {"frequency_cm-1": 133, "symmetry": "A (∥ c)", "relative_intensity": 0, "raman_active": true, "kinetic_energy": "Se 52%, Sr 47%"}, {"frequency_cm-1": 138, "symmetry": "B", "relative_intensity": null, "raman_active": true, "kinetic_energy": "Sr 87%"}, {"frequency_cm-1": 148, "symmetry": "E (⊥ c)", "relative_intensity": 25, "raman_active": true, "kinetic_energy": "Se 65%, Sr 34%"}, {"frequency_cm-1": 150, "symmetry": "A (∥ c)", "relative_intensity": 61, "raman_active": true, "kinetic_energy": "Se 57%, Sr 43%"}, {"frequency_cm-1": 154, "symmetry": "E (⊥ c)", "relative_intensity": 32, "raman_active": true, "kinetic_energy": "Se 57%, Sr 43%"}, {"frequency_cm-1": 156, "symmetry": "B", "relative_intensity": null, "raman_active": true, "kinetic_energy": "Se 55%, Sr 45%"}, {"frequency_cm-1": 156, "symmetry": "A (∥ c)", "relative_intensity": 3, "raman_active": true, "kinetic_energy": "Sr 53%, Se 46%"}, {"frequency_cm-1": 159, "symmetry": "B", "relative_intensity": null, "raman_active": true, "kinetic_energy": "Se 72%, Sr 28%", "motion": "bends GeSe₅ groups"}, {"frequency_cm-1": 163, "symmetry": "E (⊥ c)", "relative_intensity": 47, "raman_active": true, "kinetic_energy": "Se 60%, Sr 38%"}, {"frequency_cm-1": 190, "symmetry": "A (∥ c)", "relative_intensity": 22, "raman_active": true, "kinetic_energy": "Ge 57%, Se 40%", "motion": "stretches Ge–Se"}]}, "structure": {"cell": {"a": 9.719, "c": 6.2}, "sites": [["Sr", "8c", 0.0997, 0.3, 0], ["Ge", "2a", 0, 0, 0.4629], ["Se", "2a", 0, 0, 0.056], ["Se", "8c", 0.0968, 0.2913, 0.4988]], "relaxed_in": "r²SCAN+rVV10", "starting_structure": "a calculated one from the Alexandria database"}, "ground_state": {"method": "r²SCAN+rVV10", "program": "dft", "energy_above_hull_meV_per_atom": 57, "magnetic_order": "none"}, "notes_on_the_results": {"notes": ["The Born charges, as means over directions and each element's atoms, are 2.36 for Sr, 3.17 for Ge and −2.52 for Se. A line's dipole needn't follow from the mean Born charges, since their principal values run from 2.19 to 3.67 for Ge and from −3.29 to −1.90 for Se.", "The polar mode at 18 cm⁻¹ is so soft that a small error in the forces would move it far.", "The lowest vibration at Γ, at 18 cm⁻¹, is too near zero to tell whether the crystal would distort."]}, "run_times": {"this_property": ["r²SCAN+rVV10 finite-difference Γ-point phonons with their ground state (10 atoms, 48 k-points): 72 s on 16 vCPUs (Intel Xeon).", "r²SCAN DFPT permittivity and Born charges with their ground state (10 atoms, 48 k-points, further k-points of its own for the field's response): 38 s on 16 vCPUs (AMD EPYC).", "Together these used 29 vCPU-minutes."]}}